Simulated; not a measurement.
{"formula": "CuC2N3", "space_group": "Cmcm", "property": "refractive index and optical absorption", "method": {"name": "r²SCAN+rVV10 by independent particles, moved to HSE06's gap, without excitons, local fields, phonons or spin–orbit coupling", "program": "dft", "known_error": "In our tests on 54 crystals with direct gaps over 1.2 eV, it missed the refractive index measured below the gap by 3% on average, while Abbe numbers were about a quarter too high, and absorption near the edge was often only half the measured."}, "notes": ["Local fields would lower the index and the absorption most for light polarised perpendicular to its chains.", "The onsets share the error of HSE06's gap. In our tests on 80 compounds of Cu or Ag, HSE06 missed the measured gap by 0.35 eV on average, and was usually too narrow.", "Coordinates of k are in the reciprocal axes of the conventional cell.", "The remaining notes are on the crystal's structure and ground state.", "The gap in r²SCAN+rVV10 is typically 20 to 30% too narrow, by our tests."], "values": {"refractive_index_at_long_wavelengths": 2.07, "electronic_permittivity": 4.28, "refractive_index_at_589_nm": 2.16, "refractive_index_at_589_nm_by_polarisation": {"along a": 1.75, "along b": 1.86, "along c": 2.74}, "birefringence_at_long_wavelengths": 0.896, "birefringence_at_589_nm": 0.989, "abbe_number": 15, "onset_of_direct_absorption_at_1_per_μm_eV": 3.63, "onset_above_band_gap_eV": 0.23, "onset_of_direct_absorption_at_10_per_μm_eV": 3.97, "direct_absorption_at_589_nm_per_μm": 0, "efficiency_of_an_ideal_solar_cell_0.5_μm_thick_by_direct_absorption_percent": 0.7}, "structure": {"cell": {"a": 3.37, "b": 5.791, "c": 15.611}, "sites": [["Cu", "4a", 0, 0, 0], ["C", "8f", 0, 0.1842, 0.1767], ["N", "4c", 0, 0.2846, 0.25], ["N", "8f", 0, 0.1196, 0.1059]], "relaxed_in": "r²SCAN+rVV10", "starting_structure": "a calculated one from the Materials Cloud three-dimensional crystals database, as copied in the data set Massive Atomic Diversity"}, "ground_state": {"method": "r²SCAN+rVV10", "program": "dft", "energy_above_hull_meV_per_atom": 346, "magnetic_order": "none"}, "notes_on_the_results": {"notes": ["Every transition is moved up by 1.22 eV, which makes the least direct gap 3.62 eV, as in HSE06. The band gap in HSE06 is 3.40 eV, and without phonons nothing is absorbed between the two.", "The transition across r²SCAN+rVV10's least direct gap, at the zone-boundary point k = (0.5, 0.5, 0), is allowed: its Kane energy 2|p|²/m is 1.7 eV, as a mean over polarisations (2.7 along a, 0.78 along b and 1.7 along c). That is summed over the 2 transitions within about 0.03 eV of the lowest.", "The polarisations' onsets lie close together: their spread, from where one reaches 1 per μm to where all do, is 0.03 eV.", "Up to 11 eV, the mean ε₂, smoothed, has peaks of 4.9 at 4.6 eV, 5.8 at 6.5 eV, 4.1 at 8.3 eV and 2.3 at 9.4 eV."]}, "run_times": {"this_property": ["HSE06 single point with band energies (12 atoms, 60 k-points, bands at 2 k-points): 11 min on 16 vCPUs (Intel Xeon).", "r²SCAN+rVV10 single point with independent-particle optics, 2 runs (12 atoms, 120 k-points): 19 s (1 k-point for the optics, 18 empty bands) and 3.5 min (35 empty bands) on 4 vCPUs (Intel Xeon).", "Together these used 3.3 vCPU-hours."]}}